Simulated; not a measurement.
{"formula": "SrB4O7", "space_group": "Pmn2_1", "property": "relaxed structure and ground state", "method": {"name": "RPBE", "program": "dft", "in_general": "The crystal is relaxed with density functional theory in a plane-wave PAW code, using RPBE, a GGA functional, with spin. DFT starts from a learned potential's guess (PET-MAD or PET-OMat) where that lies near the starting structure, and from the starting structure too where the guess goes far. A few collinear magnetic orders are tried wherever a moment survives, and the relaxation keeps the starting symmetry unless such an order lowers it. All this is at 0 K, for perfectly ordered crystals, without zero-point energy, spin–orbit coupling, a Hubbard U or long-range dispersion forces."}, "values": {"volume_Å3_per_atom": 8.89, "density_g_per_cm3": 3.78, "formation_energy_eV_per_atom": -2.417, "band_gap_eV": 7.13, "least_direct_gap_eV": 7.47, "magnetic_order": "none"}, "structure": {"cell": {"a": 10.936, "b": 4.512, "c": 4.322}, "sites": [["Sr", "2a", 0, 0.2097, 0], ["B", "4b", 0.1219, 0.674, 0.4811], ["B", "4b", 0.2489, 0.8224, 1.0099], ["O", "2a", 0, 0.7651, 0.5863], ["O", "4b", 0.1362, 0.7313, 0.1491], ["O", "4b", 0.143, 0.3589, 0.5502], ["O", "4b", 0.22, 0.8711, 0.6534]], "relaxed_in": "RPBE", "starting_structure": "a measured one from the Crystallography Open Database", "before_relaxation": {"space_group": "Pmn2_1", "cell": {"a": 10.724, "b": 4.447, "c": 4.239}, "sites": [["Sr", "2a", 0, 0.212, 0], ["B", "4b", 0.122, 0.674, 0.469], ["B", "4b", 0.249, 0.821, 0.995], ["O", "2a", 0, 0.774, 0.576], ["O", "4b", 0.135, 0.726, 0.132], ["O", "4b", 0.141, 0.357, 0.541], ["O", "4b", 0.223, 0.868, 0.636]]}}, "measured": ["Measured at an unlisted temperature: a = 10.724 Å, b = 4.447 Å and c = 4.239 Å (Gaodeng Xuexiao Huaxue Xuebao 22, 154, 2001; COD 1532016). The relaxed volume is 5.5% larger. In the measured cell, the relaxed fractional coordinates put every atom within 0.06 Å of its measured place."], "notes_on_the_results": {"notes": ["Relaxed SrB₄O₇: space group Pmn2_1, 24 atoms in the primitive cell, 8.89 Å³ per atom, 3.78 g/cm³", "Neighbours: Sr has 15 O at 2.58 to 3.23 Å [1 more O at 3.56 Å]. B1 and B2 have 4 O at 1.43 to 1.59 Å. O1 has 2 B at 1.47 Å (131° apart) and 1 Sr at 2.69 Å. O2 has 2 B at 1.43 and 1.47 Å (124° apart) and 2 Sr at 2.70 and 2.86 Å. O3 has 2 B at 1.45 and 1.47 Å (131° apart) and 2 Sr at 2.58 and 2.92 Å. O4 has 3 B (1 at 1.55, 1 at 1.58 and 1 at 1.59 Å) and 2 Sr at 3.15 and 3.22 Å. The shortest Sr–B distance is 3.24 Å.", "Formation energy: −2.417 eV per atom, from fcc Sr (space group Fm-3m, ferromagnetic in RPBE, unlike the real metal), α-rhombohedral B (space group R-3m) and O₂ molecules.", "Magnetism: no moments survive from a start with parallel spins.", "Band gap (RPBE): 7.13 eV, indirect, from a point near k = (0, 0.5, 0.43) to Γ. The least direct gap is 7.47 eV, at Γ. Here k is in the reciprocal axes of the conventional cell."]}, "run_times": {"this_calculation": ["RPBE single point, 2 runs (24 atoms): 21 s (60 k-points, spin-polarised) and 36 s (192 k-points) on 4 vCPUs (AMD EPYC).", "RPBE relaxation (24 atoms, 60 k-points, 7 steps): 16 s on 4 vCPUs (AMD EPYC).", "RPBE single point with band energies (24 atoms, 48 k-points, bands at 87 k-points): 9 s on 16 vCPUs (AMD EPYC).", "RPBE single point with band energies (24 atoms, 48 k-points, bands at 16 k-points): 13 s on 4 vCPUs (AMD EPYC).", "Together these used 8.1 vCPU-minutes."]}}